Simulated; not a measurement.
{"formula": "Ti4AgIn", "space_group": "Cmmm", "property": "relaxed structure and formation energy", "method": {"name": "r²SCAN", "program": "dft", "known_error": "On alloys and other crystals with few anions or none in our tests, it missed measured formation enthalpies by 0.05 eV per atom and volumes by 1.5% on average. Its competing phases and elements may have used one too. Put on one zero, their energies agreed within 0.13 meV per atom in nine of ten, but about one magnetic run in fifty ended in another state."}, "notes": ["A learned potential took the relaxation's first steps, and DFT finished it. No distortion of lower symmetry was looked for, except any that an order of spins or orbitals brings, so the crystal may be unstable against one.", "The hull is built from a list of measured and predicted phases of these elements, in the same method. Most of those were relaxed by a learned potential and then loosely by DFT, which in a few left the potential's cell as it was.", "In our tests the cohesive energies of 22 transition metals missed by 0.4 eV per atom on average, and a compound carries its elements' errors in proportion.", "The states at the Fermi level are averaged over about 0.1 eV.", "A label such as Ti1 counts that element's sites, in the structure's order.", "The formation energy is relative to ω-Ti (lower in r²SCAN than its usual form), fcc Ag and tetragonal In.", "Our list of phases has no other structure of this formula, so none was compared."], "values": {"formation_energy_eV_per_atom": -0.141, "energy_above_hull_meV_per_atom": 6, "cohesive_energy_eV_per_atom": 4.14, "band_gap_eV": 0.0, "states_at_fermi_level_per_eV_per_atom": 0.58, "unenhanced_sommerfeld_coefficient_mJ_per_K2_per_mol_of_atoms": 1.36, "density_g_per_cm3": 6.45, "volume_Å3_per_atom": 17.77, "magnetic_order": "none", "dimensions_of_bonding": 3, "is_polar": false, "nearest_neighbours_Å": {"Ti–Ti": 2.81, "Ag–In": 2.83}, "neighbours": {"Ti1": "8 Ti (2 at 2.81, 2 at 2.82 and 4 at 2.83 Å), 2 In at 3.09 Å and 2 Ag at 3.09 Å [cuboctahedron]", "Ti2": "8 Ti (2 at 2.82 and 6 at 2.83 Å), 2 Ag at 3.08 Å and 2 In at 3.08 Å [cuboctahedron]", "Ag": "4 In at 2.83 Å and 8 Ti (4 at 3.08 and 4 at 3.09 Å) [cuboctahedron]", "In": "4 Ag at 2.83 Å and 8 Ti (4 at 3.08 and 4 at 3.09 Å) [cuboctahedron]"}, "shortest_distances_of_other_pairs_Å": {"Ag–Ag": 3.99, "In–In": 3.99}, "lowest_mixture_of_other_formulas": [{"formula": "Ti3In", "space_group": "Pm-3m", "share_of_atoms": 0.667, "formation_energy_eV_per_atom": -0.194, "structure_is_from": "the Materials Project"}, {"formula": "TiAg", "space_group": "P4/nmm", "share_of_atoms": 0.333, "formation_energy_eV_per_atom": -0.054, "structure_is_from": "the Materials Project"}], "energy_above_that_mixture_meV_per_atom": 6}, "structure": {"cell": {"a": 3.997, "b": 13.355, "c": 3.995}, "sites": [["Ti", "4i", 0, 0.3238, 0], ["Ti", "4j", 0, 0.1752, 0.5], ["Ag", "2a", 0, 0, 0], ["In", "2c", 0.5, 0, 0.5]], "relaxed_in": "r²SCAN", "before_relaxation": {"source": "a calculated one from the Alexandria database", "space_group": "Cmmm", "cell": {"a": 4.008, "b": 13.364, "c": 4.027}, "sites": [["Ti", "4i", 0, 0.3236, 0], ["Ti", "4j", 0, 0.1753, 0.5], ["Ag", "2a", 0, 0, 0], ["In", "2c", 0.5, 0, 0.5]]}}, "notes_on_the_results": {"notes": ["No lower state came from starting with parallel spins."]}, "run_times": {"relaxation_and_ground_state": ["The learned potential PET-MAD, first guess at the structure, which DFT may not use (6 atoms): 12 s on 4 vCPUs (AMD EPYC).", "r²SCAN single point, 5 runs (6 atoms): from 11 s (400 k-points, light settings) to 19 s (864 k-points) on 4 vCPUs, summing to 76 s.", "r²SCAN relaxation (6 atoms, 324 k-points, 9 steps): 14 s on 4 vCPUs (Intel Xeon 6975P-C).", "r²SCAN relaxation (6 atoms, 864 k-points, 4 steps): 11 s on 16 vCPUs (AMD EPYC).", "r²SCAN single point with band energies (6 atoms, 400 k-points, bands at 351 k-points): 12 s on 4 vCPUs (AMD EPYC 9R45).", "Together these used 11 vCPU-minutes."]}}